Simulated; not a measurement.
{"formula": "Ca2In17", "space_group": "R-3m", "property": "relaxed structure and formation energy", "method": {"name": "r²SCAN", "program": "dft", "known_error": "On alloys and other crystals with few anions or none in our tests, it missed measured formation enthalpies by 0.05 eV per atom and volumes by 1.5% on average. Its competing phases and elements may have used any of our builds. Put on one zero, their energies agreed within 0.13 meV per atom in nine of ten, but about one magnetic run in fifty ended in another state."}, "notes": ["A learned potential took the relaxation's first steps, and DFT finished it. No distortion of lower symmetry was looked for, except any that an order of spins or orbitals brings, so the crystal may be unstable against one.", "The hull is built from a list of measured and predicted phases of these elements, in the same method. Most of those were relaxed by a learned potential and then loosely by DFT, which in a few left the potential's cell as it was.", "The states at the Fermi level are averaged over about 0.1 eV.", "A label such as In1 counts that element's sites, in the structure's order.", "The formation energy is relative to fcc Ca and tetragonal In.", "Our list of phases has no other structure of this formula, so none was compared."], "values": {"formation_energy_eV_per_atom": -0.151, "energy_above_hull_meV_per_atom": 50, "cohesive_energy_eV_per_atom": 2.52, "band_gap_eV": 0.0, "states_at_fermi_level_per_eV_per_atom": 0.38, "unenhanced_sommerfeld_coefficient_mJ_per_K2_per_mol_of_atoms": 0.9, "density_g_per_cm3": 6.57, "volume_Å3_per_atom": 27.04, "magnetic_order": "none", "dimensions_of_bonding": 3, "is_polar": false, "nearest_neighbours_Å": {"In–In": 2.85, "Ca–In": 3.49}, "neighbours": {"Ca": "16 In at 3.49 to 3.77 Å", "In1": "9 In (3 at 3.02 and 6 at 3.49 Å) and 1 Ca at 3.53 Å", "In2": "10 In (2 at 3.02, 4 at 3.36 and 4 at 3.59 Å) and 2 Ca at 3.56 Å", "In3": "8 In (4 at 2.85 to 2.99 and 4 at 3.49 to 3.59 Å) and 2 Ca at 3.49 Å", "In4": "8 In (4 at 2.98 to 2.99 and 4 at 3.36 to 3.49 Å) and 2 Ca at 3.67 and 3.77 Å"}, "lowest_mixture_of_other_formulas": [{"formula": "In", "space_group": "Cmce", "share_of_atoms": 0.684, "formation_energy_eV_per_atom": -0.019, "lies_below_the_elements_reference": true, "structure_is_by_analogy": true}, {"formula": "CaIn2", "space_group": "P6_3/mmc", "share_of_atoms": 0.316, "formation_energy_eV_per_atom": -0.594, "structure_is_from": "the Materials Project"}], "energy_above_that_mixture_meV_per_atom": 50}, "structure": {"cell": {"a": 9.51, "c": 19.673}, "sites": [["Ca", "6c", 0, 0, 0.2821], ["In", "6c", 0, 0, 0.1029], ["In", "9d", 0.5, 0, 0.5], ["In", "18f", 0.2995, 0, 0], ["In", "18h", 0.1222, 0.8778, 0.4442]], "relaxed_in": "r²SCAN", "before_relaxation": {"source": "a calculated one from the Alexandria database", "space_group": "R-3m", "cell": {"a": 9.628, "c": 19.866}, "sites": [["Ca", "6c", 0, 0, 0.2824], ["In", "6c", 0, 0, 0.0975], ["In", "9d", 0.5, 0, 0.5], ["In", "18f", 0.3047, 0, 0], ["In", "18h", 0.1346, 0.8654, 0.4498]]}}, "notes_on_the_results": {"notes": ["The relaxed crystal is itself among the listed phases, one from Alexandria.", "No moments survive from a start with parallel spins."]}, "run_times": {"relaxation_and_ground_state": ["The learned potential PET-MAD, first guess at the structure, which DFT may not use (19 atoms): 9 s on 4 vCPUs (AMD EPYC).", "r²SCAN single point, 2 runs (19 atoms): 17 s (4×4×4 k-mesh, light settings) and 34 s (3×3×3 k-mesh, spin-polarised) on 4 vCPUs (Intel Xeon).", "r²SCAN single point, 2 runs (19 atoms): 7 s (4×4×4 k-mesh, spin-polarised, light settings) and 27 s (243 k-points) on 16 vCPUs.", "r²SCAN relaxation (19 atoms, 80 k-points, 6 steps): 23 s on 16 vCPUs (Intel Xeon).", "r²SCAN single point with band energies (19 atoms, 80 k-points, bands at 72 k-points): 14 s on 16 vCPUs (AMD EPYC).", "Together these used 23 vCPU-minutes."]}}